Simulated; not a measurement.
{"formula": "Rh3Ge2", "space_group": "Cmcm", "property": "relaxed structure and formation energy", "method": {"name": "r²SCAN", "program": "dft", "known_error": "On alloys and other crystals with few anions or none in our tests, it missed measured formation enthalpies by 0.05 eV per atom and volumes by 1.5% on average. Its competing phases and elements may have used any of our builds. Put on one zero, their energies agreed within 0.13 meV per atom in nine of ten, but about one magnetic run in fifty ended in another state."}, "notes": ["A learned potential took the relaxation's first steps, and DFT finished it. No distortion of lower symmetry was looked for, except any that an order of spins or orbitals brings, so the crystal may be unstable against one.", "The hull is built from a list of measured and predicted phases of these elements, in the same method. Most of those were relaxed by a learned potential and then loosely by DFT, which in a few left the potential's cell as it was.", "In our tests the cohesive energies of 22 transition metals missed by 0.4 eV per atom on average, and a compound carries its elements' errors in proportion.", "The states at the Fermi level are averaged over about 0.1 eV.", "A label such as Rh1 counts that element's sites, in the structure's order.", "The formation energy is relative to fcc Rh and diamond Ge."], "values": {"formation_energy_eV_per_atom": -0.482, "energy_above_hull_meV_per_atom": 34, "cohesive_energy_eV_per_atom": 5.3, "band_gap_eV": 0.0, "states_at_fermi_level_per_eV_per_atom": 0.55, "unenhanced_sommerfeld_coefficient_mJ_per_K2_per_mol_of_atoms": 1.29, "density_g_per_cm3": 10.33, "volume_Å3_per_atom": 14.6, "magnetic_order": "none", "dimensions_of_bonding": 3, "is_polar": false, "nearest_neighbours_Å": {"Rh–Ge": 2.46}, "neighbours": {"Rh1": "5 Ge (1 at 2.46 and 4 at 2.49 Å) and 6 Rh (4 at 2.84 and 2 at 3.00 Å)", "Rh2": "5 Ge (2 at 2.52, 2 at 2.53 and 1 at 2.58 Å) and 7 Rh at 2.84 to 3.00 Å", "Ge1": "8 Rh (4 at 2.49 and 4 at 2.53 Å) [cube]", "Ge2": "7 Rh (1 at 2.46, 4 at 2.52 and 2 at 2.58 Å)"}, "shortest_distances_of_other_pairs_Å": {"Ge–Ge": 3.0}, "lowest_mixture_of_other_formulas": [{"formula": "Rh2Ge", "space_group": "Pnma", "share_of_atoms": 0.6, "formation_energy_eV_per_atom": -0.468, "structure_is_from": "the Materials Project"}, {"formula": "RhGe", "space_group": "Pnma", "share_of_atoms": 0.4, "formation_energy_eV_per_atom": -0.558, "structure_is_from": "the Materials Project"}], "energy_above_that_mixture_meV_per_atom": 22}, "structure": {"cell": {"a": 2.998, "b": 12.594, "c": 7.733}, "sites": [["Rh", "4c", 0, 0.4633, 0.25], ["Rh", "8f", 0, 0.3429, 0.561], ["Ge", "4a", 0, 0, 0], ["Ge", "4c", 0, 0.2679, 0.25]], "relaxed_in": "r²SCAN", "before_relaxation": {"source": "a calculated one from the Open Quantum Materials Database", "space_group": "Cmcm", "cell": {"a": 3.019, "b": 12.708, "c": 7.826}, "sites": [["Rh", "4c", 0, 0.4625, 0.25], ["Rh", "8f", 0, 0.3425, 0.56], ["Ge", "4a", 0, 0, 0], ["Ge", "4c", 0, 0.2673, 0.25]]}}, "notes_on_the_results": {"notes": ["The crystal lies 34 meV per atom above another structure of this formula, one built by analogy with a form of Rh₃Si₂, in space group P-3m1. That structure has a formation energy of −0.516 eV per atom and 15.0 Å³ per atom, and is listed with 5 atoms in its primitive cell. On its own mesh of k-points, that structure's gap is zero in r²SCAN.", "No lower state came from starting with parallel or opposed spins."]}, "run_times": {"relaxation_and_ground_state": ["The learned potential PET-MAD, first guess at the structure, which DFT may not use (10 atoms): 15 s on 4 vCPUs (AMD EPYC).", "r²SCAN single point, 9 runs (10 atoms): from 15 s (240 k-points, light settings) to 47 s (240 k-points, spin-polarised, light settings) on 4 vCPUs (Intel Xeon), summing to 4.8 min.", "r²SCAN single point, 3 runs (spin-polarised, light settings): from 7 s (10 atoms, 240 k-points) to 12 s (20 atoms, 120 k-points) on 16 vCPUs (AMD EPYC), summing to 28 s.", "r²SCAN relaxation (10 atoms, 270 k-points, 6 steps): 12 s on 16 vCPUs (Intel Xeon).", "r²SCAN single point with band energies (10 atoms, 375 k-points, bands at 318 k-points): 7 s on 16 vCPUs (AMD EPYC).", "Together these used 33 vCPU-minutes."]}}